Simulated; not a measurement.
{"formula": "Mg3CdTe4", "space_group": "P-43m", "property": "a dopant's or impurity's charge states, levels and formation energy", "of": {"defect": "Hf on Mg's site"}, "series": ["Guests on Mg's site in Mg3CdTe4 (P-43m)", "Hf on Mg's site in different crystals"], "results": {"r²SCAN+rVV10": {"method": {"name": "r²SCAN+rVV10 supercell at one k-point, searched from several starting structures in PBEsol, corrected for its size, and set against HSE06's band edges, with the energies of the states that are stable or nearly so from a larger supercell of 96 atoms", "program": "VASP 6.6.1 for the supercells and the alignment of the band edges, and our DFT code for the host's permittivities, gap in HSE06 and competing phases, with our own scripts for the search, the relaxations and the size correction", "known_error": "As it's run here, against 33 measured levels of 4d and 5d metals on a site (21 in Si or Ge), this method was 0.18 eV off on average, or 14% of the gap (35% at worst), and mostly too high, where guessing mid-gap is 26% off. Any that it didn't find in the gap (5) count as at its edge. That passed our mark. The tests of the method as it's run here weren't blind: the calculation, and our rules for which values count, were refined after results on those cases had been seen, though nothing was fitted to them. Formation energies were checked only for 8 interstitial 3d metals in Si, and were 0.43 eV (16%) from measured ones on average, and mostly too low.", "formation_energies": "They are VASP's, all lowered by 0.01 eV, which is our DFT code's difference from it on single points at a charge of +2, each with its own elements. That is because VASP's PAW files here are lighter."}, "values": {"host_band_gap_in_HSE06_eV": 2.75, "stable_charges": [2, 1, 0, -1], "transition_levels": [{"charges": "+2/+1", "above_valence_band_eV": 1.5, "below_conduction_band_eV": 1.25}, {"charges": "+1/0", "above_valence_band_eV": 2.24, "below_conduction_band_eV": 0.51}, {"charges": "0/-1", "above_valence_band_eV": 2.59, "below_conduction_band_eV": 0.16}], "formation_energy_with_fermi_level_at_valence_band_top_eV": {"+2": -1.04, "+1": 0.46, "0": 2.71, "-1": 5.3, "-2": 8.65}, "formation_energy_with_fermi_level_in_mid_gap_eV": 1.72, "growth_for_these_energies": {"favours_the_defect": "most", "chemical_potentials_from_elements_at_0_K_eV": {"Hf": -0.87, "Mg": -1.02}, "in_equilibrium_with": ["elemental Cd", "solid CdTe from the Materials Project", "solid HfTe₂ from the Materials Project", "solid MgTe from the Materials Project"]}, "unpaired_electrons": {"+2": 0, "+1": 1, "0": null, "-1": 1}, "capture_of_a_carrier": {"charge_before": 1, "captures": "hole", "zero_phonon_line_eV": 1.5, "relaxation_energy_eV": 0.27, "mean_phonon_energy_meV": 22, "huang_rhys_factor": 12.1, "classical_barrier_to_nonradiative_capture_eV": 1.43, "emission_peak_if_radiative_eV": 1.24, "emission_width_at_300_K_eV": 0.28}}, "bader_charges": {"method": "Bader's partition of r²SCAN+rVV10's density in our DFT code, on VASP's structures and spins, in units of e. They are usually much smaller than formal charges.", "by_the_cell's_charge": {"+2": {"guest": 1.86, "atom_that_it_replaces": 1.6, "nearest_neighbours": [{"element": "Te", "count": 4, "mean_charge": -1.14, "in_the_perfect_crystal": -1.36}]}, "+1": {"guest": 1.62, "atom_that_it_replaces": 1.6, "nearest_neighbours": [{"element": "Te", "count": 4, "mean_charge": -1.2, "in_the_perfect_crystal": -1.36}]}, "0": {"guest": 1.74, "atom_that_it_replaces": 1.6, "nearest_neighbours": [{"element": "Cd", "count": 1, "mean_charge": -0.01, "in_the_perfect_crystal": 0.62}, {"element": "Te", "count": 4, "mean_charge": -1.21, "in_the_perfect_crystal": -1.36}]}, "−1": {"guest": 1.49, "atom_that_it_replaces": 1.6, "nearest_neighbours": [{"element": "Cd", "count": 1, "mean_charge": -0.09, "in_the_perfect_crystal": 0.62}, {"element": "Te", "count": 4, "mean_charge": -1.27, "in_the_perfect_crystal": -1.36}]}}}, "second_code": {"method": "Our DFT code repeated the stable states in r²SCAN+rVV10 as single points on VASP's structures and spins, with its own PAW files and its own energies of the elements. It then searched each for a lower electronic state, with the spin free and the atoms held. The structures, the band edges, any change in a larger supercell and any hydrogen-like estimate are taken from the first calculation, so those aren't checked.", "levels_above_valence_band": {"(+2/+1)": {"VASP_eV": 1.5, "dft_eV": 1.49, "difference_as_percent_of_the_gap": -0.4}, "(+1/0)": {"VASP_eV": 2.24, "dft_eV": 2.27, "difference_as_percent_of_the_gap": 1.1}, "(0/−1)": {"VASP_eV": 2.59, "dft_eV": 2.58, "difference_as_percent_of_the_gap": -0.4}}, "formation_energy_from_the_elements_in_mid_gap": {"VASP_eV": 1.88, "dft_eV": 1.87, "difference_as_percent": -0.8}, "search_by_charge": {"+2": "It found no state more than 0.05 eV lower.", "+1": "It found no state more than 0.05 eV lower.", "0": "It found no state more than 0.05 eV lower.", "−1": "It found no state more than 0.05 eV lower."}}, "g0w0": {"method": "Our DFT code ran G₀W₀ from r²SCAN, without spin–orbit coupling, on the host's own cell, with a k-mesh of 3×3×3, and on the defect's closed shells, with the supercell's 48 sites and one k-point. A closed shell's quasiparticle gives the level with the atoms held, and our own code corrects that for the cell's size, taking its charge as a point. VASP's energy of the relaxation that follows is added where an electron leaves, and subtracted where one arrives. A level that takes several electrons at once is the mean of its steps. These levels weren't converged in the cell's size or checked against measurements, and a d or f level can depend strongly on the functional from which G₀W₀ starts.", "host's_gap_eV": 3.29, "levels": {"(+2/+1)": {"r²SCAN+rVV10's_level_as_percent_of_HSE06's_gap": 55, "G₀W₀'s_level_above_its_valence_band_eV": 1.9, "as_percent_of_its_gap": 58, "steps": [{"from_charge": 2, "to_charge": 1, "G₀W₀'s_level_with_the_atoms_held_eV": 2.08, "r²SCAN+rVV10's_relaxation_energy_eV": 0.2, "change_in_a_larger_supercell_eV": 0.02}]}, "(+1/0)": {"r²SCAN+rVV10's_level_as_percent_of_HSE06's_gap": 81, "G₀W₀'s_level_above_its_valence_band_eV": 2.49, "as_percent_of_its_gap": 75, "steps": [{"from_charge": 0, "to_charge": 1, "G₀W₀'s_level_with_the_atoms_held_eV": 1.35, "r²SCAN+rVV10's_relaxation_energy_eV": 1.15, "change_in_a_larger_supercell_eV": -0.01}]}, "(0/−1)": {"r²SCAN+rVV10's_level_as_percent_of_HSE06's_gap": 94, "G₀W₀'s_level_above_its_valence_band_eV": 3.02, "as_percent_of_its_gap": 92, "steps": [{"from_charge": 0, "to_charge": -1, "G₀W₀'s_level_with_the_atoms_held_eV": 3.2, "r²SCAN+rVV10's_relaxation_energy_eV": 0.17, "change_in_a_larger_supercell_eV": -0.01}]}}}}, "HSE06": {"method": {"name": "HSE06 supercell at one k-point, with the atoms relaxed from where r²SCAN+rVV10 left them after a search in PBEsol, and corrected for its size, with r²SCAN+rVV10's changes of energy in a larger supercell of 96 atoms", "program": "Our DFT code, after the semilocal runs in VASP 6.6.1, with our own scripts for the search, the relaxations and the size correction", "known_error": "As it's run here, against 33 measured levels of 4d and 5d metals on a site (21 in Si or Ge), this method was 0.12 eV off on average, or 10% of the gap (32% at worst), and mostly too high, where guessing mid-gap is 26% off. Any that it didn't find in the gap (6) count as at its edge. That passed our mark. The tests of the method as it's run here weren't blind: the calculation, and our rules for which values count, were refined after results on those cases had been seen, though nothing was fitted to them."}, "values": {"host_band_gap_eV": 2.75, "stable_charges": [2, 1, 0, -1], "transition_levels": [{"charges": "+2/+1", "above_valence_band_eV": 1.42, "below_conduction_band_eV": 1.33}, {"charges": "+1/0", "above_valence_band_eV": 2.3, "below_conduction_band_eV": 0.45}, {"charges": "0/-1", "above_valence_band_eV": 2.58, "below_conduction_band_eV": 0.17}], "capture_of_a_carrier": {"charge_before": 1, "captures": "hole", "zero_phonon_line_eV": 1.42, "relaxation_energy_eV": 0.27, "mean_phonon_energy_meV": 22, "huang_rhys_factor": 12.2, "classical_barrier_to_nonradiative_capture_eV": 1.2, "emission_peak_if_radiative_eV": 1.15, "emission_width_at_300_K_eV": 0.29}}}, "DD-RSH-CAM": {"method": {"name": "DD-RSH-CAM supercell at one k-point, with the atoms relaxed from where r²SCAN+rVV10 left them after a search in PBEsol, and corrected for its size, with r²SCAN+rVV10's changes of energy in a larger supercell of 96 atoms", "program": "Our DFT code, after the semilocal runs in VASP 6.6.1, with our own scripts for the search, the relaxations and the size correction", "known_error": "As it's run here, against 31 measured levels of 4d and 5d metals on a site (21 in Si or Ge), this method was 0.17 eV off on average, or 13% of the gap (32% at worst), and mostly too high, where guessing mid-gap is 25% off. Any that it didn't find in the gap (6) count as at its edge. That passed our mark. It gave no value for 2 more. The tests of the method as it's run here weren't blind: the calculation, and our rules for which values count, were refined after results on those cases had been seen, though nothing was fitted to them."}, "values": {"host_band_gap_eV": 3.36, "stable_charges": [2, 1, 0, -1], "transition_levels": [{"charges": "+2/+1", "above_valence_band_eV": 1.66, "below_conduction_band_eV": 1.7}, {"charges": "+1/0", "above_valence_band_eV": 2.56, "below_conduction_band_eV": 0.79}, {"charges": "0/-1", "above_valence_band_eV": 3.07, "below_conduction_band_eV": 0.29}], "capture_of_a_carrier": {"charge_before": 2, "captures": "electron", "zero_phonon_line_eV": 1.7, "relaxation_energy_eV": 0.24, "mean_phonon_energy_meV": 22, "huang_rhys_factor": 10.6, "classical_barrier_to_nonradiative_capture_eV": 2.25, "emission_peak_if_radiative_eV": 1.46, "emission_width_at_300_K_eV": 0.27}}}}, "agreement": "The functionals r²SCAN+rVV10, HSE06 and DD-RSH-CAM agree that this defect can turn positive (a donor level) or negative (an acceptor level), and that it is stable at a charge of +2, +1, 0 and −1. A level counts here however deep it is, and needn't dope the crystal. Of the levels that can be compared, (+1/0) differs most: r²SCAN+rVV10, HSE06 and DD-RSH-CAM put it 81%, 84% and 76% of the way up their gaps, and differ by 8% of the gap. These results aren't independent: the hybrids start from r²SCAN+rVV10's structures and spins, or from each other's, and try no other charge, and r²SCAN+rVV10 takes HSE06's band edges. At a charge of 0 their spins differ, with a net moment of 0 μB in r²SCAN+rVV10, 2 μB in HSE06 and 2 μB in DD-RSH-CAM.", "formation_energy_from_the_elements_in_mid_gap": {"about": "The guest comes from its element at 0 K, and any atom that it replaces returns to its own, so no compound limits their chemical potentials. The Fermi level is in the middle of HSE06's gap, and each method has its own lowest charge there. The elements have r²SCAN's structures and magnetic orders in each method, but for weak moments and moves worth under 0.05 eV, and any change that r²SCAN found in a larger supercell is added in each. Unless it's noted otherwise, the r²SCAN and rev-vdW-DF2 values are VASP's, shifted by our DFT code's difference from it on single points in r²SCAN. The HSE06 value comes from the same code and supercells as its levels, with no dispersion forces. The rev-vdW-DF2 value comes from single points in VASP on r²SCAN's structures and spins, at each charge within 0.5 eV of the lowest in r²SCAN. HSE06's and rev-vdW-DF2's formation energies haven't been checked against measurements. HSE06's value rests on elemental Hf, and a hybrid is poorly suited to a metal with partly filled d bands.", "r²SCAN+rVV10": {"program": "VASP, shifted towards our DFT code", "charge": 2, "energy_eV": 1.87}, "HSE06": {"program": "our DFT code", "charge": 2, "energy_eV": 1.86, "by_charge_with_fermi_level_at_valence_band_top_eV": {"+2": -0.9, "+1": 0.52, "0": 2.82, "−1": 5.41}}, "rev-vdW-DF2": {"program": "VASP, shifted towards our DFT code", "charge": 2, "energy_eV": 1.93}, "agreement": {"on_the_sign": "they agree", "spread_eV": 0.07, "spread_as_percent_of_the_mean_size": 4}}, "explaining_quantities": {"about": "These are for the first supercell, and the charges that came out stable, except those whose energy is only an estimate. Each functional relaxes from the last one's structure, and stops once it's predicted to gain under 8 meV more (16 in r²SCAN, after its first step), so distances may be a few hundredths of an Å off its own minimum, or still the last one's. One k-point can split bonds that should be equal, by as much as 6% for a soft centre in a narrow gap, and so a splitting of that size doesn't show a real distortion. A guest's move off its site may be false too. Orbitals are Kohn–Sham ones at the supercell's one k-point, which misses the band edges, and count from that functional's own valence-band top with no correction for the cell's charge, so they aren't transition levels. The nearest atoms needn't all be bonded.", "host_band_edges_on_r²SCAN+rVV10's_structure_with_the_mean_potentials_aligned": {"r²SCAN+rVV10": {"valence_band_top_eV": 0.0, "conduction_band_bottom_eV": 2.4}, "HSE06": {"valence_band_top_eV": -0.29, "conduction_band_bottom_eV": 2.46}}, "host_static_permittivity_in_r²SCAN_principal_values": [7.9, 7.9, 7.9], "r²SCAN+rVV10": {"moments_and_shares": "within VASP's atomic spheres", "nearest_atoms_of_the_replaced_atom_Å": {"Te": [2.79, 2.78, 2.79, 2.79]}, "by_charge": {"+2": {"nearest_atoms_Å": {"Te": [2.76, 2.76, 2.76, 2.76]}, "guest_off_its_site_Å": 0.01, "largest_move_of_a_host_atom_Å": 0.17, "the_cell's_moment_μB": 0, "highest_filled_orbital": {"eV": -0.39, "percent_on_the_guest": 0}, "lowest_empty_orbital": {"eV": 1.75, "percent_on_the_guest": 76}}, "+1": {"nearest_atoms_Å": {"Te": [2.8, 2.8, 2.81, 2.81]}, "guest_off_its_site_Å": 0.01, "largest_move_of_a_host_atom_Å": 0.11, "the_cell's_moment_μB": 1, "moment_on_the_guest_μB": 0.61, "highest_filled_orbital": {"eV": 1.62, "percent_on_the_guest": 77}, "lowest_empty_orbital": {"eV": 2.16, "percent_on_the_guest": 84}}, "0": {"is_settled": false, "nearest_atoms_Å": {"Te": [2.78, 2.8, 2.81, 3.0], "Cd": [2.88]}, "guest_off_its_site_Å": 0.45, "largest_move_of_a_host_atom_Å": 1.78, "the_cell's_moment_μB": 0, "highest_filled_orbital": {"eV": 1.13, "percent_on_the_guest": 27}, "lowest_empty_orbital": {"eV": 2.22, "percent_on_the_guest": 82}}, "-1": {"nearest_atoms_Å": {"Te": [2.82, 2.86, 2.89, 3.0], "Cd": [2.87]}, "guest_off_its_site_Å": 0.41, "largest_move_of_a_host_atom_Å": 1.79, "the_cell's_moment_μB": 1, "moment_on_the_guest_μB": 0.62, "highest_filled_orbital": {"eV": 2.06, "percent_on_the_guest": 83}, "lowest_empty_orbital": {"eV": 2.64, "percent_on_the_guest": 66}}}}, "HSE06": {"moments_and_shares": "Hirshfeld's and Voronoi's, in our DFT code", "nearest_atoms_of_the_replaced_atom_Å": {"Te": [2.79, 2.78, 2.79, 2.79]}, "by_charge": {"+2": {"nearest_atoms_Å": {"Te": [2.74, 2.74, 2.74, 2.75]}, "guest_off_its_site_Å": 0.01, "largest_move_of_a_host_atom_Å": 0.17, "the_cell's_moment_μB": 0, "highest_filled_orbital": {"eV": -0.41, "percent_on_the_guest": 0}, "lowest_empty_orbital": {"eV": 2.26, "percent_on_the_guest": 55}}, "+1": {"no_atom_moved_in_this_functional": true, "nearest_atoms_Å": {"Te": [2.8, 2.8, 2.81, 2.81]}, "guest_off_its_site_Å": 0.01, "largest_move_of_a_host_atom_Å": 0.11, "the_cell's_moment_μB": 1, "moment_on_the_guest_μB": 0.73, "highest_filled_orbital": {"eV": 1.56, "percent_on_the_guest": 61}, "lowest_empty_orbital": {"eV": 2.74, "percent_on_the_guest": 62}}, "0": {"nearest_atoms_Å": {"Te": [2.82, 2.82, 2.82, 2.82]}, "guest_off_its_site_Å": 0.0, "largest_move_of_a_host_atom_Å": 0.04, "the_cell's_moment_μB": 2, "moment_on_the_guest_μB": 1.36, "highest_filled_orbital": {"eV": 2.27, "percent_on_the_guest": 64}, "lowest_empty_orbital": {"eV": 3.41, "percent_on_the_guest": 21}}, "-1": {"nearest_atoms_Å": {"Te": [2.8, 2.82, 2.84, 2.98], "Cd": [2.88]}, "guest_off_its_site_Å": 0.41, "largest_move_of_a_host_atom_Å": 1.77, "the_cell's_moment_μB": 1, "moment_on_the_guest_μB": 0.74, "highest_filled_orbital": {"eV": 2.05, "percent_on_the_guest": 64}, "lowest_empty_orbital": {"eV": 3.16, "percent_on_the_guest": 39}}}}, "DD-RSH-CAM": {"moments_and_shares": "Hirshfeld's and Voronoi's, in our DFT code", "nearest_atoms_of_the_replaced_atom_Å": {"Te": [2.78, 2.78, 2.78, 2.78]}, "by_charge": {"+2": {"no_atom_moved_in_this_functional": true, "nearest_atoms_Å": {"Te": [2.75, 2.75, 2.75, 2.76]}, "guest_off_its_site_Å": 0.01, "largest_move_of_a_host_atom_Å": 0.17, "the_cell's_moment_μB": 0, "highest_filled_orbital": {"eV": -0.43, "percent_on_the_guest": 0}, "lowest_empty_orbital": {"eV": 2.8, "percent_on_the_guest": 55}}, "+1": {"no_atom_moved_in_this_functional": true, "nearest_atoms_Å": {"Te": [2.8, 2.8, 2.8, 2.81]}, "guest_off_its_site_Å": 0.01, "largest_move_of_a_host_atom_Å": 0.11, "the_cell's_moment_μB": 1, "moment_on_the_guest_μB": 0.74, "highest_filled_orbital": {"eV": 1.47, "percent_on_the_guest": 61}, "lowest_empty_orbital": {"eV": 3.33, "percent_on_the_guest": 60}}, "0": {"no_atom_moved_in_this_functional": true, "nearest_atoms_Å": {"Te": [2.84, 2.84, 2.84, 2.84]}, "guest_off_its_site_Å": 0.01, "largest_move_of_a_host_atom_Å": 0.07, "the_cell's_moment_μB": 2, "moment_on_the_guest_μB": 1.41, "highest_filled_orbital": {"eV": 2.23, "percent_on_the_guest": 61}, "lowest_empty_orbital": {"eV": 4.04, "percent_on_the_guest": 22}}, "-1": {"nearest_atoms_Å": {"Te": [2.81, 2.84, 2.85, 2.98], "Cd": [2.92]}, "guest_off_its_site_Å": 0.4, "largest_move_of_a_host_atom_Å": 1.74, "the_cell's_moment_μB": 1, "moment_on_the_guest_μB": 0.77, "highest_filled_orbital": {"eV": 1.96, "percent_on_the_guest": 65}, "lowest_empty_orbital": {"eV": 3.76, "percent_on_the_guest": 39}}}}}, "structure": {"host": {"relaxed_in": "r²SCAN+rVV10", "relaxed_by": "our DFT code", "cell": {"a": 6.458}, "sites": [["Mg", "3c", 0, 0.5, 0.5], ["Cd", "1a", 0, 0, 0], ["Te", "4e", 0.2529, 0.2529, 0.2529]], "starting_structure": "an ordered model of a disordered alloy, made by putting other elements into a structure from the Materials Project or the Crystallography Open Database and relaxing it with the learned potential PET-OMat"}, "defect_in_r²SCAN+rVV10": {"supercell_vectors_Å": [[6.458, -6.458, 6.458], [6.458, -6.458, -6.458], [6.458, 12.917, 0.0]], "the_16_nearest_atoms_from_the_guest_by_charge_Å": {"+2": [["Te", 1.58, -1.6, -1.6], ["Te", 1.59, 1.59, 1.59], ["Te", -1.59, -1.59, 1.59], ["Te", -1.6, 1.6, -1.59], ["Mg", 3.26, 0.07, -3.25], ["Mg", -3.28, -0.08, -3.25], ["Mg", 3.26, -3.28, 0.05], ["Mg", 3.29, -0.05, 3.25], ["Mg", -3.28, 3.27, 0.06], ["Mg", -3.3, -3.26, -0.06], ["Mg", -3.3, 0.04, 3.26], ["Mg", 3.29, 3.26, -0.07], ["Cd", 0.12, 3.31, -3.31], ["Cd", -0.09, 3.32, 3.31], ["Cd", -0.14, -3.33, -3.31], ["Cd", 0.08, -3.34, 3.31]], "+1": [["Te", -1.6, -1.63, 1.63], ["Te", 1.6, 1.63, 1.63], ["Te", 1.6, -1.64, -1.63], ["Te", -1.61, 1.63, -1.63], ["Mg", 3.24, 0.04, -3.24], ["Mg", -3.25, -0.05, -3.24], ["Mg", 3.24, -3.26, 0.03], ["Mg", 3.26, 3.25, -0.04], ["Mg", -3.26, 3.25, 0.03], ["Mg", -3.26, -3.25, -0.03], ["Mg", 3.26, -0.03, 3.25], ["Mg", -3.27, 0.02, 3.24], ["Cd", 0.05, 3.28, -3.29], ["Cd", -0.05, 3.29, 3.29], ["Cd", -0.07, -3.3, -3.29], ["Cd", 0.04, -3.3, 3.29]], "0, not settled": [["Te", -2.14, 1.25, -1.27], ["Te", 1.42, 1.29, 2.03], ["Te", 1.45, -2.01, -1.33], ["Cd", 0.83, 1.94, -1.97], ["Te", -1.72, -1.76, 1.72], ["Mg", 2.89, 2.91, 0.17], ["Mg", 2.97, -0.22, -2.98], ["Cd", -0.35, -3.58, -2.98], ["Mg", -3.56, 3.02, 0.35], ["Mg", -3.59, -0.38, -3.01], ["Cd", -0.31, 3.02, 3.62], ["Mg", 3.12, -3.52, 0.43], ["Mg", 3.16, -0.48, 3.48], ["Mg", -3.43, -0.28, 3.42], ["Mg", -3.46, -3.46, 0.26], ["Cd", -0.22, -3.51, 3.44]], "-1": [["Te", -2.09, 1.27, -1.39], ["Te", 1.56, 1.23, 2.06], ["Cd", 0.88, 1.9, -1.96], ["Te", 1.58, -1.99, -1.36], ["Te", -1.69, -1.78, 1.72], ["Mg", 2.88, 2.81, 0.11], ["Mg", 3.05, -0.25, -3.01], ["Mg", -3.46, 2.96, 0.3], ["Cd", -0.19, 2.95, 3.55], ["Cd", -0.18, -3.55, -2.95], ["Mg", -3.51, -0.4, -3.04], ["Mg", 3.17, -3.52, 0.38], ["Mg", 3.23, -0.52, 3.49], ["Mg", -3.35, -0.3, 3.42], ["Mg", -3.37, -3.48, 0.24], ["Cd", -0.16, -3.53, 3.39]]}}}, "notes": {"on all the methods": ["Charges from +2 to −4 were calculated, in a supercell of 48 atoms whose images lie 11.2 Å apart. There, at one mean-value k-point, away from Γ, VASP relaxed 74 defect structures with PBEsol, and then, with r²SCAN+rVV10, the best at each charge that the defect held. A relaxation stops, often at its first step in the second functional, once it is predicted to gain under 4 meV more in the first or 8 meV in the second (16 after its first step), and that gain is counted. One that runs out of steps may have up to 50 meV left. The size correction (after Kumagai and Oba) uses a static permittivity of 7.9. Of the structures in PBEsol, 32 began from random distortions, at charges of +2, +1, 0 and −1. Where PBEsol left other forms near the best there, the lowest few were relaxed in r²SCAN+rVV10 too. Last, four in PBEsol began from the best structure of a nearby charge. That stage found no clearly lower state that is counted. Since the first supercell's size can decide between close structures, one more of them, at a charge of −1, was relaxed in r²SCAN+rVV10 in a larger one too. No clearly lower state came of that.", "Only the nearest neighbours are listed, so longer bonds may be left out.", "Every value leaves out spin–orbit coupling, which in r²SCAN+rVV10 narrows the host's gap by 0.26 eV (11%). It is strong in the 5d shell of Hf, so any level or spin that involves that shell is less sure.", "The host was relaxed with its symmetry kept. On a coarser k-mesh that both codes took, VASP's gap with the supercell's PAW files differs from our DFT code's in HSE06 by −0.081 eV (−3.0%), and in DD-RSH-CAM by −0.085 eV (−2.5%). The conduction-band bottom is set by our DFT code's gap, so depths below it from VASP's cells would change by as much against VASP's own.", "DD-RSH-CAM's share of exact exchange comes from the electronic permittivity in r²SCAN, and wasn't made self-consistent. Fitted to the screening in the random-phase approximation on r²SCAN's bands, its inverse range is 1.11 Å⁻¹.", "The search can still miss a lower structure. In 91 settled defects of a random sample, twelve further random starting structures at each charge that they held lowered the least energy at some Fermi level by over 0.1 eV in 11, in r²SCAN's first supercell. The median of those falls was 0.4 eV (17% of the gap), and the largest 1.9 eV. Counting unstable charges too, 27 of 424 states fell by over 0.1 eV. This record's values include no such further random structures.", "To scale any error here, 0.1 eV is 3.6% of this crystal's gap in HSE06. The tests and other runs of ours that the methods' notes cite mostly used earlier builds of the programs."], "on r²SCAN+rVV10": ["Aligned by the mean electrostatic potential, HSE06's valence-band top lies 0.29 eV below r²SCAN+rVV10's, and its conduction-band bottom 0.06 eV above r²SCAN+rVV10's, whose gap is 2.40 eV with the supercell's settings. Unless it is said below, a deep level stays put while those edges move, so its depth changes by that edge's shift.", "With r²SCAN+rVV10, VASP also relaxed the states that are stable or nearly so in a larger supercell, of 96 atoms whose images lie 15.8 Å apart, and corrected them likewise. That changed their energies by −0.04 eV at +2, −0.03 eV at +1, −0.04 eV at 0 and −0.04 eV at −1. The results include those changes, while the structures and the relaxation that follows a capture are the first cell's. Any other charge takes the change of the nearest one that was repeated. Counting from the valence-band top, the first cell alone gave (+2/+1) at 1.49 eV; (+1/0) at 2.25 eV; (0/−1) at 2.60 eV.", "At a charge of +2, it has 4 Te at 2.76 Å, where Mg had 4 Te at 2.79 Å. At a charge of +1, with one unpaired electron and 83% of the atoms' spin on one Hf, it has 4 Te at 2.81 Å, where Mg had 4 Te at 2.79 Å. At a charge of 0, it has 4 Te at 2.78 to 3.00 Å and 1 Cd at 2.88 Å, where Mg had 4 Te at 2.79 Å, and lies 0.4 Å off the site, and one Cd atom has moved 1.8 Å towards the defect's site. At a charge of −1, with one unpaired electron and 92% of the atoms' spin on one Hf, it has 4 Te at 2.82 to 3.00 Å and 1 Cd at 2.87 Å, where Mg had 4 Te at 2.79 Å, and lies 0.4 Å off the site, and one Cd atom has moved 1.8 Å towards the defect's site.", "These energies put the crystal 1 meV per atom above its competing phases of other formulas, which is within the functional's error, so it is taken as level with them, which narrows the chemical potentials' range or fixes them.", "At a charge of +1 the defect can capture a hole from the valence-band top, which frees 1.50 eV. The atoms then move, by 2.1 amu^½ Å in mass-weighted distance, and give 0.27 eV to phonons, so the emission peaks at 1.24 eV. Of that relaxation, 0.11 eV is the correction for the cell's size, mostly for the ions' polarisation beyond it. The motion and its forces are only those within the cell. By the forces that set off that motion, the phonons' mean energy is 22 meV, and so the Huang–Rhys factor is 12. That makes the band 0.18 eV wide at half its height in the cold, and 0.28 eV at 300 K. The two states' parabolas cross 1.4 eV up, which is the classical barrier to capture without light. Any error in HSE06's gap passes into these energies. Stiff modes rule the phonons' mean energy, so the Huang–Rhys factor is a lower bound. This isn't the light of a transition within Hf's own d or f shells, which wasn't calculated. In our tests of an earlier version of this method in GaN, emission peaks were 0.15 to 0.9 eV too low, or 4 to 26% of its gap.", "Where Hf has a partly filled d or f shell, its levels are less sure, since r²SCAN misplaces such a shell. The spin isn't settled, since in the first supercell, with two unpaired electrons the charge of 0 lies only about 0.04 eV higher than with none.", "With the Fermi level at the valence-band top, the formation energy is 11.93 eV at a charge of −3 and 15.79 eV at −4. By these runs those charges are never stable, and in a larger cell the defect may not keep them.", "With the Fermi level less than 0.52 eV above the valence-band top its energy is below zero, so it would form until it had pushed the Fermi level back.", "HSE06 often makes so wide a gap too narrow, by a few tenths of an eV or, in the widest, by over 2 eV, so levels may lie further from one edge or both than is given, and one just inside the true gap may be missed. The edges' error also passes into the formation energies of charged states, and of those with a shallow or localised carrier.", "The chemical potentials rest on energies at 0 K in r²SCAN+rVV10, by our DFT code, of the elements, the host and any competing phases, each relaxed within its symmetry and searched for lower magnetic states in small cells. Those phases were picked from lists of known and predicted crystals by earlier calculations and learned potentials' estimates, so one may have been missed. Unmeasured cells that seem to be only the host with a little of the guest weren't counted."], "on HSE06": ["Our DFT code then relaxed the perfect cell and eight of the defect's structures in HSE06, on the same lattice but without dispersion forces. The perfect cell's atoms hardly moved. The valence-band top and the gap of 2.75 eV are HSE06's by our DFT code for the crystal's own cell, whose atoms were relaxed likewise, but on a k-mesh and with its symmetry kept. That hardly changed the gap.", "At each structure's end our DFT code searched for a lower electronic state, with the net spin free. The atoms were held in that search, so it can miss a state that is lower only once they have moved. For the states that count it found none more than 0.03 eV lower.", "With r²SCAN+rVV10, VASP also relaxed the states that are stable or nearly so in a larger supercell, of 96 atoms whose images lie 15.8 Å apart, and corrected them likewise. That changed their energies by −0.04 eV at +2, −0.03 eV at +1, −0.04 eV at 0 and −0.04 eV at −1. HSE06 wasn't run in that cell, and its energies at those charges are given the same changes. Any other charge takes the change of the nearest one that was repeated.", "As the Fermi level rises through the gap, the defect's charge goes from +2 to +1, then 0, then −1. (+2/+1) lies 1.42 eV above the valence-band top and 1.33 eV below the conduction-band bottom. (+1/0) lies 2.30 eV above the valence-band top and 0.45 eV below the conduction-band bottom. (0/−1) lies 2.58 eV above the valence-band top and 0.17 eV below the conduction-band bottom.", "Counting from the valence-band top, the study from r²SCAN+rVV10's energies, in the same gap, has (+2/+1) at 1.50 eV; (+1/0) at 2.24 eV; (0/−1) at 2.59 eV.", "At a charge of +2, it has 4 Te at 2.74 Å, where Mg had 4 Te at 2.79 Å. At a charge of +1, with one unpaired electron and 73% of the atoms' spin on one Hf, it has 4 Te at 2.81 Å, where Mg had 4 Te at 2.79 Å. At a charge of 0, with two unpaired electrons and 68% of the atoms' spin on one Hf, it has 4 Te at 2.82 Å, where Mg had 4 Te at 2.79 Å. At a charge of −1, with one unpaired electron and 73% of the atoms' spin on one Hf, it has 4 Te at 2.80 to 2.98 Å and 1 Cd at 2.88 Å, where Mg had 4 Te at 2.79 Å, and lies 0.4 Å off the site, and one Cd atom has moved 1.8 Å towards the defect's site.", "The defect's own relaxation in HSE06 gained 0.00 eV at +2, 0.00 eV at +1, 0.00 eV at 0, 0.01 eV at −1, 0.01 eV at −2, 0.02 eV at −3 and 0.02 eV at −4.", "At a charge of +1 the defect can capture a hole from the valence-band top, which frees 1.42 eV. The atoms then move, by 2.3 amu^½ Å in mass-weighted distance, and give 0.27 eV to phonons, so the emission peaks at 1.15 eV. Of that relaxation, 0.11 eV is the correction for the cell's size, mostly for the ions' polarisation beyond it. The motion and its forces are only those within the cell. By the forces that set off that motion, the phonons' mean energy is 22 meV, and so the Huang–Rhys factor is 12. That makes the band 0.18 eV wide at half its height in the cold, and 0.29 eV at 300 K. The two states' parabolas cross 1.2 eV up, which is the classical barrier to capture without light. Any error in HSE06's gap passes into these energies. Stiff modes rule the phonons' mean energy, so the Huang–Rhys factor is a lower bound. This isn't the light of a transition within Hf's own d or f shells, which wasn't calculated. This hybrid's light, as it's calculated here, wasn't checked against measurement.", "Where Hf has a partly filled d or f shell, its levels are less sure, since its starting structures and spins come from semilocal functionals, and a hybrid too can misplace such a shell.", "HSE06 often makes so wide a gap too narrow, by a few tenths of an eV or, in the widest, by over 2 eV, so levels may lie further from one edge or both than is given, and one just inside the true gap may be missed."], "on DD-RSH-CAM": ["Our DFT code then relaxed the perfect cell and eight of the defect's structures in DD-RSH-CAM, on the same lattice but without dispersion forces. The perfect cell's atoms moved by up to 0.01 Å, which gained 0.00 eV, and the defect's structures were given the same moves beforehand. The valence-band top and the gap of 3.36 eV are DD-RSH-CAM's by our DFT code for the crystal's own cell, whose atoms were relaxed likewise, but on a k-mesh and with its symmetry kept. That narrowed the gap by 0.01 eV. DD-RSH-CAM's share of exact exchange falls from 100% at short range to 18% at long range, which is the inverse of the crystal's electronic permittivity, and is half way between at 0.4 Å.", "At each structure's end our DFT code searched for a lower electronic state, with the net spin free. The atoms were held in that search, so it can miss a state that is lower only once they have moved. For the states that count it found none more than 0.03 eV lower.", "With r²SCAN+rVV10, VASP also relaxed the states that are stable or nearly so in a larger supercell, of 96 atoms whose images lie 15.8 Å apart, and corrected them likewise. That changed their energies by −0.04 eV at +2, −0.03 eV at +1, −0.04 eV at 0 and −0.04 eV at −1. DD-RSH-CAM wasn't run in that cell, and its energies at those charges are given the same changes. Any other charge takes the change of the nearest one that was repeated.", "As the Fermi level rises through the gap, the defect's charge goes from +2 to +1, then 0, then −1. (+2/+1) lies 1.66 eV above the valence-band top and 1.70 eV below the conduction-band bottom. (+1/0) lies 2.56 eV above the valence-band top and 0.79 eV below the conduction-band bottom. (0/−1) lies 3.07 eV above the valence-band top and 0.29 eV below the conduction-band bottom.", "Counting from the valence-band top, the study from r²SCAN+rVV10's energies, in HSE06's gap of 2.8 eV, has (+2/+1) at 1.50 eV; (+1/0) at 2.24 eV; (0/−1) at 2.59 eV. That puts (+2/+1) 1.25 eV, (+1/0) 0.51 eV and (0/−1) 0.16 eV below HSE06's conduction-band bottom.", "At a charge of +2, it has 4 Te at 2.76 Å, where Mg had 4 Te at 2.78 Å. At a charge of +1, with one unpaired electron and 74% of the atoms' spin on one Hf, it has 4 Te at 2.80 Å, where Mg had 4 Te at 2.78 Å. At a charge of 0, with two unpaired electrons and 70% of the atoms' spin on one Hf, it has 4 Te at 2.84 Å, where Mg had 4 Te at 2.78 Å. At a charge of −1, with one unpaired electron and 75% of the atoms' spin on one Hf, it has 4 Te at 2.81 to 2.98 Å and 1 Cd at 2.92 Å, where Mg had 4 Te at 2.78 Å, and lies 0.4 Å off the site, and one Cd atom has moved 1.7 Å towards the defect's site.", "The defect's own relaxation in DD-RSH-CAM gained 0.00 eV at +2, 0.00 eV at +1, 0.00 eV at 0, 0.02 eV at −1, 0.02 eV at −2, 0.03 eV at −3 and 0.03 eV at −4.", "At a charge of +2 the defect can capture an electron from the conduction-band bottom, which frees 1.70 eV. The atoms then move, by 2.1 amu^½ Å in mass-weighted distance, and give 0.24 eV to phonons, so the emission peaks at 1.46 eV. Of that relaxation, 0.08 eV is the correction for the cell's size, mostly for the ions' polarisation beyond it. The motion and its forces are only those within the cell. By the forces that set off that motion, the phonons' mean energy is 22 meV, and so the Huang–Rhys factor is 11. That makes the band 0.17 eV wide at half its height in the cold, and 0.27 eV at 300 K. The two states' parabolas cross 2.2 eV up, which is the classical barrier to capture without light. Any error in DD-RSH-CAM's gap passes into these energies. Stiff modes rule the phonons' mean energy, so the Huang–Rhys factor is a lower bound. This isn't the light of a transition within Hf's own d or f shells, which wasn't calculated. This hybrid's light, as it's calculated here, wasn't checked against measurement.", "Where Hf has a partly filled d or f shell, its levels are less sure, since its starting structures and spins come from semilocal functionals, and a hybrid too can misplace such a shell."]}, "run_times": ["HSE06 single point, with a search for lower states, in our DFT code, 2 runs (48 atoms): 160 to 235 s each on 8 vCPUs (AMD EPYC, Intel Xeon).", "HSE06 relaxation, with a search for lower states, in our DFT code, 9 runs (48 atoms): 78 to 1,561 s each on 8 vCPUs (AMD EPYC, Intel Xeon).", "HSE06 band edges of the host in our DFT code (8 atoms): 6 s on 16 vCPUs (AMD EPYC).", "HSE06 relaxation of the host's own cell in our DFT code (8 atoms): 12 s on 8 vCPUs (Intel Xeon).", "HSE06 band edges of the host in our DFT code (8 atoms): 13 s on 8 vCPUs (Intel Xeon).", "DD-RSH-CAM single point, with a search for lower states, in our DFT code, 2 runs (48 atoms): 216 to 3,458 s each on 8 vCPUs (AMD EPYC, Intel Xeon).", "DD-RSH-CAM relaxation, with a search for lower states, in our DFT code, 9 runs (48 atoms): 153 to 3,575 s each on 8 vCPUs (AMD EPYC, Intel Xeon).", "DD-RSH-CAM band edges of the host in our DFT code (8 atoms): 9 s on 16 vCPUs (AMD EPYC).", "DD-RSH-CAM relaxation of the host's own cell in our DFT code (8 atoms): 51 s on 8 vCPUs (Intel Xeon).", "DD-RSH-CAM band edges of the host in our DFT code (8 atoms): 52 s on 8 vCPUs (Intel Xeon).", "HSE06 single point of a reference in our DFT code, 2 runs (2 atoms): 17 to 21 s each on 8 vCPUs (AMD EPYC).", "r²SCAN+rVV10 single point, with a search for lower states, in our DFT code, 5 runs (48 atoms): 77 to 345 s each on 8 vCPUs (Intel Xeon).", "r²SCAN+rVV10 single point of a reference in our DFT code, 2 runs (2 atoms): 4 to 6 s each on 8 vCPUs (AMD EPYC).", "G₀W₀ of the host in our DFT code (8 atoms): 9 s on 16 vCPUs (AMD EPYC).", "G₀W₀ of a doped supercell in our DFT code, 2 runs (48 atoms): 86 to 88 s each on 16 vCPUs (AMD EPYC)."]}